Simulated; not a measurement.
{"formula": "SrCaYBiO6", "space_group": "P-1", "property": "surface energy and band edges", "of": {"face": "(1 0 0)", "terminations": ["O, with O at 0.60 Å, O at 0.72 Å and O at 1.25 Å beneath it as cut", "O, with O at 0.51 Å beneath it as cut"]}, "method": {"name": "r²SCAN on a slab", "program": "dft"}, "notes": ["The cut isn't flat, but goes round some atoms.", "The cut breaks 10.1 Sr–O (2.49 to 2.93 Å), 6.1 Bi–O (2.09 to 2.11 Å), 4.0 Ca–O (2.35 to 2.82 Å) and 2.0 Y–O (2.26 Å) bonds per nm², for the two new faces together.", "The slab's two sides differ, so its energy and stress are their means, and any pair of numbers is in the order of the terminations.", "The slab is bare and stoichiometric. A learned potential (PET-OMat) chose its cut.", "The values leave out spin–orbit coupling.", "The remaining notes are on the crystal's structure and ground state.", "The gap in r²SCAN is typically 20 to 30% too narrow, by our tests."], "caution": "Some of these results are doubtful; see the notes after them.", "values": {"mean_surface_energy_J_per_m2": null, "ionisation_energy_eV": null, "electron_affinity_eV": null}, "structure": {"cell": {"a": 5.788, "b": 5.964, "c": 8.309, "alpha": 90.01, "beta": 89.86, "gamma": 89.89}, "sites": [["Sr", "2i", 0.0106, 0.5501, 0.2491], ["Ca", "2i", 0.4864, 0.0485, 0.2502], ["Y", "1a", 0, 0, 0], ["Y", "1h", 0.5, 0.5, 0.5], ["Bi", "1b", 0, 0, 0.5], ["Bi", "1e", 0.5, 0.5, 0], ["O", "2i", 0.1164, 0.0294, 0.7406], ["O", "2i", 0.1903, 0.2895, 0.4474], ["O", "2i", 0.2052, 0.3071, 0.045], ["O", "2i", 0.294, 0.8091, 0.4384], ["O", "2i", 0.3154, 0.7948, 0.063], ["O", "2i", 0.4062, 0.5585, 0.7589]], "relaxed_in": "r²SCAN", "starting_structure": "a calculated one from the Materials Project", "slab": {"atoms": 120, "thickness_A": 17.4, "surface_cell": {"a": 8.31, "b": 11.93, "gamma": 90.0}}}, "ground_state": {"method": "r²SCAN", "program": "dft", "energy_above_hull_meV_per_atom": 3, "magnetic_order": "none"}, "notes_on_the_results": {"notes": ["As cut, the slab has an electric field inside, from a polar cut or from charge that passes between its sides, and it wasn't relaxed. Another termination of this face needn't have one. Such a field tilts a slab's levels, and makes its energy depend on its thickness. So its figures are unreliable, and none is given as a value.", "The remaining notes are on the crystal's structure and ground state.", "Learned potentials relaxed some other structures of this formula and put them higher, and DFT didn't calculate them, so one may still be lower."], "on_the_method": {"known_error": "None applies, since it gives no value."}}, "run_times": {"this_property": ["The learned potential PET-OMat, first guess at the structure, which DFT may not use (20 atoms): 9 s on 4 vCPUs (Intel Xeon).", "The learned potential PET-OMat, screening and relaxations of candidate slabs, 3 runs (at most 128 atoms): from 2.5 min (1 face) to 11 min (15 faces) on 16 vCPUs, summing to 17 min.", "r²SCAN single point, 21 runs: from 5 s (20 atoms, 60 k-points) to 6.2 min (120 atoms, 35 k-points, cell with vacuum) on 16 vCPUs (AMD EPYC), summing to 23 min.", "r²SCAN single point, 2 runs: 18 s (20 atoms, 48 k-points) and 88 s (40 atoms, 16 k-points, cell with vacuum) on 4 vCPUs (Intel Xeon 6975P-C).", "r²SCAN relaxation in a fixed cell (40 atoms, 9 k-points, cell with vacuum, 7 steps): 40 s on 16 vCPUs (AMD EPYC).", "r²SCAN relaxation in a fixed cell, 5 runs (cell with vacuum): from 25 s (40 atoms, 6 k-points, 5 steps) to 42 s (60 atoms, 6 k-points, 8 steps) on 16 vCPUs (AMD EPYC), summing to 2.6 min.", "r²SCAN single point with band energies, 3 runs (60 atoms, cell with vacuum): from 76 s to 92 s (both of those: 12 k-points, bands at 29 k-points) on 16 vCPUs (AMD EPYC), summing to 4.3 min.", "r²SCAN single point with band energies, 2 runs (20 atoms, bands at 1 k-point): 15 s (32 k-points) and 16 s (24 k-points) on 4 vCPUs (AMD EPYC).", "HSE06 single point (20 atoms, 32 k-points): 15 s on 16 vCPUs (AMD EPYC).", "HSE06 single point, 3 runs (40 atoms, cell with vacuum): from 46 s (6 k-points) to 75 s (9 k-points) on 16 vCPUs (AMD EPYC), summing to 2.9 min.", "Together these used 14 vCPU-hours.", "These runs were for 5 cuts of its faces together."]}}